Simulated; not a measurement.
{"formula": "Gd3Tl5", "space_group": "Cmcm", "property": "orbital make-up of the electronic states", "method": {"name": "r²SCAN, with Löwdin's projections of the states", "program": "our DFT code", "known_error": "In our tests on 61 crystals, our DFT code and VASP agreed within 0.05 eV on a centre and 1 point on a share nine times in ten, but another choice of orbitals often changes a share by 10 to 60% of itself, and typically moves a centre by 0.1 eV, or by 0.3 for an early metal's d and 0.7 for a metal's p."}, "notes": ["Our DFT code projects the states on free atoms' orbitals, made orthogonal by Löwdin's method, and our own script averages over energy, so counts and shares are approximate.", "A shell's centre is the mean energy of the middle 80% of its filled states, over all its element's atoms, and its marks are the means around their 10% and 90% points. Its count includes its share of the bonds, so a formally empty shell has one too.", "r²SCAN puts Gd's filled 4f states about 3 eV too high, and its empty ones too low.", "Energies are from the Fermi level, and states are counted down to −12 eV, or −17 for Gd 5d, Tl 6s and Tl 6p. A shell may have gaps between its marks, so its centre is a mean and needn't be a level. Weight in a distant band can pull a mark far out, and the centre too.", "Densities of states are of both spins, and are converged to about 5%, except beside narrow peaks and in dips. Those at the Fermi level are averaged over about 0.1 eV, so beside a steep edge they take in its tail.", "The rest of the states lies in shells that aren't named, such as most elements' outer s, or in no orbital, as between the atoms. Most metals' empty p shells aren't projected on, so their neighbours' counts and shares take in part of that weight.", "The d shell of Gd is wide enough to take in part of the neighbours' states, so its weight in the filled states and at the Fermi level can be too high.", "These states are calculated without spin–orbit coupling, which would split Gd 4f and Tl 6p.", "The remaining notes are on the crystal's structure and ground state.", "r²SCAN can choose the wrong magnetic order in a metal."], "values": {"filled_shells": {"Gd 5d": {"electrons_per_atom": 2.1, "centre_eV": -2.0, "lower_mark_eV": -7.3, "upper_mark_eV": -0.2}, "Gd 4f": {"electrons_per_atom": 7.0, "centre_eV": -5.9, "lower_mark_eV": -6.0, "upper_mark_eV": -5.8}, "Tl 6s": {"electrons_per_atom": 1.3, "centre_eV": -6.6, "lower_mark_eV": -9.0, "upper_mark_eV": -3.6}, "Tl 6p": {"electrons_per_atom": 2.0, "centre_eV": -2.37, "lower_mark_eV": -7.4, "upper_mark_eV": -0.5}}, "states_at_the_fermi_level_per_eV_per_atom": 0.53, "mean_states_per_eV_per_atom_in_ranges_from_the_fermi_level": {"−1.5 to 0 eV": 0.7, "−0.3 to 0 eV": 0.63, "0 to 0.3 eV": 0.49, "0 to 1.5 eV": 2.11}, "shares_at_the_fermi_level_percent": {"Gd 5d": 53, "Tl 6p": 35, "Tl 6s": 4, "Gd 4f": 4, "the rest": 4}, "states_at_the_fermi_level_per_eV_per_atom_of_its_element": {"Gd 5d": 0.75, "Gd 4f": 0.055, "Tl 6s": 0.035, "Tl 6p": 0.3}}, "structure": {"cell": {"a": 10.13, "b": 8.196, "c": 10.483}, "sites": [["Gd", "4c", 0, 0.1181, 0.25], ["Gd", "8e", 0.2937, 0, 0], ["Tl", "4c", 0, 0.5031, 0.25], ["Tl", "8f", 0, 0.1967, 0.5412], ["Tl", "8g", 0.2184, 0.7885, 0.25]], "relaxed_in": "r²SCAN", "starting_structure": "a calculated one from the Open Quantum Materials Database"}, "ground_state": {"method": "r²SCAN", "program": "our DFT code", "energy_above_hull_meV_per_atom": 0, "magnetic_order": "antiferromagnetic"}, "notes_on_the_results": {"notes": ["Within 1.5 eV of the Fermi level the density of states, per eV and atom and averaged over about 0.1 eV, is highest (7.88) at +1.20 eV. It stays above half of that from +1.07 to +1.43 eV. Within 1.5 eV of the Fermi level it is lowest (0.45) at +0.30 eV."]}, "run_times": {"this_property": ["Our DFT code, r²SCAN single point with density of states (32 atoms, 80 k-points, 392-point k-mesh for the density of states, spin-polarised): 8.5 min on 16 vCPUs (AMD EPYC)."]}}